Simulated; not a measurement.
{"formula": "La2Hf2O7", "space_group": "Fd-3m", "property": "relaxed structure and ground state", "method": {"name": "AM05", "program": "VASP 6.6.1", "in_general": "The crystal is relaxed with density functional theory in VASP, a plane-wave PAW code, using AM05, a GGA functional, with spin. DFT starts from a learned potential's guess (PET-MAD or PET-OMat) where that lies near the starting structure, and from the starting structure too where the guess goes far. A few collinear magnetic orders are tried wherever a moment survives, and the relaxation keeps the starting symmetry unless such an order lowers it. All this is at 0 K, for perfectly ordered crystals, without zero-point energy, spin–orbit coupling, a Hubbard U or long-range dispersion forces. VASP gives the energies, forces and stresses, and our own optimiser moves the atoms and the cell, with the stress corrected for the finite cutoff."}, "values": {"volume_Å3_per_atom": 13.99, "density_g_per_cm3": 8.06, "band_gap_eV": 4.27, "least_direct_gap_eV": 4.34, "magnetic_order": "none"}, "structure": {"origin_choice": 2, "cell": {"a": 10.718}, "sites": [["La", "16c", 0, 0, 0], ["Hf", "16d", 0.5, 0.5, 0.5], ["O", "8a", 0.125, 0.125, 0.125], ["O", "48f", 0.4189, 0.125, 0.125]], "relaxed_in": "AM05", "starting_structure": "a calculated one from the Materials Project", "before_relaxation": {"space_group": "Fd-3m", "origin_choice": 2, "cell": {"a": 10.739}, "sites": [["La", "16c", 0, 0, 0], ["Hf", "16d", 0.5, 0.5, 0.5], ["O", "8a", 0.125, 0.125, 0.125], ["O", "48f", 0.4205, 0.125, 0.125]]}}, "notes_on_the_results": {"notes": ["Relaxed La₂Hf₂O₇: space group Fd-3m, 22 atoms in the primitive cell, 13.99 Å³ per atom, 8.06 g/cm³", "Neighbours: La has 8 O (2 at 2.32 and 6 at 2.62 Å, the nearest two 180° apart). Hf has 6 O at 2.08 Å [HfO₆ octahedron, angles 83 to 97°]. O1 has 4 La at 2.32 Å. O2 has 2 Hf at 2.08 Å (131° apart) and 2 La at 2.62 Å. The shortest La–La distance is 3.79 Å, La–Hf 3.79 Å and Hf–Hf 3.79 Å.", "Elemental O couldn't be calculated in AM05, so there is no formation energy.", "Magnetism: no moments survive from a start with parallel spins.", "Band gap (AM05): 4.27 eV, indirect, from Γ to a point near k = (0.89, 0, 0). The least direct gap is 4.34 eV, at Γ. Here k is in the reciprocal axes of the conventional cell."]}, "run_times": {"this_calculation": ["The learned potential PET-MAD, first guess at the structure, which DFT may not use (22 atoms): 8 s on 4 vCPUs (AMD EPYC).", "VASP, AM05 single point, 2 runs (22 atoms): 1.9 min (4×4×4 k-mesh) and 1.9 min (16 k-points, spin-polarised, light settings) on 32 vCPUs (AMD EPYC).", "The learned potential PET-OMat, finite-difference Hessian to precondition DFT's relaxation (22 atoms): 11 s on 4 vCPUs (AMD EPYC).", "VASP, AM05 relaxation (22 atoms, 16 k-points, 3 steps): 3.2 min on 32 vCPUs (AMD EPYC).", "VASP, AM05 single point with band energies (22 atoms, 3×3×3 k-mesh, bands at 31 k-points): 6.0 min on 32 vCPUs (AMD EPYC).", "Together these used 7.0 vCPU-hours."]}}